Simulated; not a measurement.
{"formula": "RbAsH2", "space_group": "Pmmn", "property": "Bader charges", "method": {"name": "r²SCAN, with Bader's analysis of the density", "program": "our DFT code", "known_error": "In our tests on over 100 crystals, our DFT code's and VASP's mean charges of an element differed by 0.01 e in the median, and by about 0.3 e at most, in perchlorates, where our DFT code's match a calculation with all the electrons."}, "notes": ["A Bader charge is not an oxidation state: in a salt it's usually smaller, and in an alloy it also counts how the atoms share the space.", "Our own script averages the atoms' charges, and gives any maximum of the density on a bond between two like atoms of a non-metal or metalloid to those atoms.", "The remaining notes are on the crystal's structure and ground state.", "The gap in r²SCAN is typically 20 to 30% too narrow, by our tests."], "values": {"mean_charges_e": {"Rb": 0.81, "As": -0.16, "H": -0.32}, "mean_basin_volumes_Å3": {"Rb": 31.4, "As": 43.1, "H": 11.1}}, "structure": {"origin_choice": 2, "cell": {"a": 4.634, "b": 5.719, "c": 7.408}, "sites": [["Rb", "2a", 0.25, 0.25, 0.2458], ["As", "2a", 0.25, 0.25, 0.7665], ["H", "4f", 0.0138, 0.25, 0.6232]], "relaxed_in": "r²SCAN", "starting_structure": "a calculated one from the Alexandria database"}, "ground_state": {"method": "r²SCAN", "program": "our DFT code", "energy_above_hull_meV_per_atom": 0, "magnetic_order": "none"}, "run_times": {"this_property": ["Our DFT code, r²SCAN single point with Bader charges (8 atoms, 200 k-points): 14 s on 4 vCPUs (Intel Xeon)."]}}